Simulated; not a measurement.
{"formula": "SrSiN2", "space_group": "P2_1/c", "property": "point defect", "of": {"defect": "C on N's site", "site": ["N", "4e", 0.2819, 0.7274, 0.1188]}, "method": {"name": "HSE06 supercell at one k-point, with the atoms held where r²SCAN left them after a search in PBEsol, and corrected for its size", "program": "VASP 6.6.1, with our DFT code for the band gap and the permittivities, and pydefect 0.10.1 for the correction", "known_error": "Only two deep acceptors' levels were checked, which were 0.06 and 0.13 eV deeper than measured."}, "notes": ["Charges from +1 to −1 were calculated, in a supercell of 64 atoms whose images lie 9.6 Å apart. There, at one mean-value k-point, away from Γ, VASP relaxed nine defect structures with PBEsol, and then, with r²SCAN, the best at each charge that the defect held. A relaxation stops, often at its first step in the second functional, once it is predicted to gain under 4 meV more in the first or 8 meV in the second, and that gain is counted. One that runs out of steps may have up to 50 meV left. The size correction (after Kumagai and Oba) uses a static permittivity of 13.7 to 16.0 by axis. Of two sites it is on the one that is lowest at a charge of −1, by 0.11 eV in PBEsol. Its other charges were started only there, and on another site its levels may differ.", "Each charge's spin was chosen in PBEsol, at a k-point that splits degenerate levels, so a higher one may be the true one. Only the nearest neighbours are listed, so longer bonds may be left out.", "The remaining notes are on the crystal's structure and ground state.", "The gap in r²SCAN is typically 20 to 30% too narrow, by our tests."], "caution": "Some of these results are doubtful; see the notes after them.", "values": {"host_band_gap_eV": 4.08, "stable_charges": [1, 0, -1], "transition_levels": [{"charges": "+1/0", "above_valence_band_eV": 0.41, "below_conduction_band_eV": 3.66}, {"charges": "0/-1", "above_valence_band_eV": 1.41, "below_conduction_band_eV": 2.66}]}, "structure": {"cell": {"a": 5.995, "b": 7.273, "c": 5.509, "beta": 113.49}, "sites": [["Sr", "4e", 0.1617, 0.0707, 0.3241], ["Si", "4e", 0.3926, 0.6413, 0.4343], ["N", "4e", 0.2819, 0.7274, 0.1188], ["N", "4e", 0.2932, 0.0899, 0.9162]], "relaxed_in": "r²SCAN", "starting_structure": "a measured one from the Crystallography Open Database"}, "ground_state": {"method": "r²SCAN", "program": "our DFT code", "energy_above_hull_meV_per_atom": 0, "magnetic_order": "none"}, "notes_on_the_results": {"notes": ["VASP then ran HSE06 on three of the defect's structures and on the perfect cell, with the atoms held. Those are the states that were stable in r²SCAN or might become so, and the hybrid hasn't tested any other charge. The valence-band top is the perfect cell's highest level, moved by r²SCAN's step from its k-point to the true top, and the gap of 4.1 eV is HSE06's by our DFT code.", "As the Fermi level rises through the gap, the defect's charge goes from +1 to 0, then −1. (+1/0) lies 0.41 eV above the valence-band top and 3.66 eV below the conduction-band bottom. (0/−1) lies 1.41 eV above the valence-band top and 2.66 eV below the conduction-band bottom.", "Counting from the valence-band top, the study from r²SCAN's energies, in the same gap, has (+1/0) at 0.54 eV; (0/−1) at 1.54 eV.", "At a charge of −1, it has 2 Si at 1.76 Å and 1 Sr at 2.64 Å, where N had 2 Si at 1.71 Å and 1 Sr at 2.63 Å. At a charge of 0, with one unpaired electron and 58% of the atoms' spin on one C, it has 2 Si at 1.81 Å, where N had 2 Si at 1.71 Å. At a charge of +1, with two unpaired electrons and 56% of the atoms' spin on one C, it has 2 Si at 1.82 Å, where N had 2 Si at 1.71 Å.", "HSE06 often makes so wide a gap too narrow, by a few tenths of an eV or, in the widest, by over 2 eV, so levels may lie further from one edge or both than is given, and one just inside the true gap may be missed."]}, "run_times": {"this_property": ["Our DFT code, r²SCAN single point (16 atoms, 48 k-points): 7 s on 4 vCPUs (AMD EPYC).", "Our DFT code, HSE06 single point with band energies (16 atoms, 24 k-points, bands at 3 k-points): 47 s on 16 vCPUs (AMD EPYC).", "Our DFT code, r²SCAN single point with band energies (16 atoms, 90 k-points, bands at 4 k-points): 13 s on 4 vCPUs (AMD EPYC).", "Our DFT code, r²SCAN DFPT Γ-point phonons, permittivity and Born charges with their ground state (16 atoms, 48 k-points, further k-points of its own for the field's response): 28 s on 16 vCPUs (AMD EPYC).", "pydefect, finite-size charge corrections, 10 runs: 2 to 3 s each on 4 vCPUs (AMD EPYC), summing to 23 s.", "Its runs, timed or not, include those on the perfect crystal, and the semilocal search for the defect's structures."]}}